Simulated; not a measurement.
{"series": "Sc on Ga in β-Ga₂O₃", "what_changes": "the dopant's concentration, and with it the shape of its ordered array", "about": "These values are gathered from the members' own records, and the series may have further members that aren't given here. A pair of members is compared in the methods that have both. The methods disagree on it if two put it in opposite orders, each by more than any stated margin, and it's otherwise too close to tell if one is within that margin. Signs are counted likewise. A percentage is null where the mean size is within the margin. Agreement between methods doesn't show that they're right.", "quantities": [{"quantity": "free electrons for each dopant, with holes negative", "methods_and_checks": ["Plane-wave PAW calculations in VASP 6.6.1 (our patched build) of ordered supercells with the undoped lattice, on r²SCAN's structures (with rVV10 in a layered host), with no spin–orbit coupling. Our own script unfolds their bands onto the host's."], "members": [{"member": "1.67% of the Ga sites (6.3×10²⁰ cm⁻³)", "note": "It takes the site Ga 4i, beside 6 O.", "r²SCAN": 0.0, "TASK": 0.0, "LAK": 0.0}, {"member": "4.17% of the Ga sites (1.6×10²¹ cm⁻³)", "note": "It takes the site Ga 4i, beside 6 O.", "HSE06": 0.0, "r²SCAN": 0.0, "TASK": 0.0, "LAK": 0.0}, {"member": "8.33% of the Ga sites (3.2×10²¹ cm⁻³)", "note": "It takes the site Ga 4i, beside 6 O.", "HSE06": 0.0, "r²SCAN": 0.0, "TASK": 0.0, "LAK": 0.0}], "agreement": {"margin": 0.15, "all methods": {"on_each_member's_sign": {"agree": 0, "disagree": 0, "too_close_to_tell": 3}, "on_each_pair's_order": {"agree": 0, "disagree": 0, "too_close_to_tell": 3}}, "TASK against r²SCAN": {"on_each_member's_sign": {"agree": 0, "disagree": 0, "too_close_to_tell": 3}, "on_each_pair's_order": {"agree": 0, "disagree": 0, "too_close_to_tell": 3}, "mean_difference": 0.0, "mean_absolute_difference_as_percent_of_the_mean_size": null, "mean_absolute_difference_in_changes_between_members_as_percent_of_their_mean_size": null}, "LAK against r²SCAN": {"on_each_member's_sign": {"agree": 0, "disagree": 0, "too_close_to_tell": 3}, "on_each_pair's_order": {"agree": 0, "disagree": 0, "too_close_to_tell": 3}, "mean_difference": 0.0, "mean_absolute_difference_as_percent_of_the_mean_size": null, "mean_absolute_difference_in_changes_between_members_as_percent_of_their_mean_size": null}, "HSE06 against r²SCAN": {"on_each_member's_sign": {"agree": 0, "disagree": 0, "too_close_to_tell": 2}, "on_each_pair's_order": {"agree": 0, "disagree": 0, "too_close_to_tell": 1}, "mean_difference": 0.0, "mean_absolute_difference_as_percent_of_the_mean_size": null, "mean_absolute_difference_in_changes_between_members_as_percent_of_their_mean_size": null}}}, {"quantity": "the gap between the cell's own filled and empty bands, at the undoped lattice, in eV", "methods_and_checks": ["Plane-wave PAW calculations in VASP 6.6.1 (our patched build) of ordered supercells with the undoped lattice, on r²SCAN's structures (with rVV10 in a layered host), with no spin–orbit coupling. Our own script unfolds their bands onto the host's. It's over the k-points that were run, and counts the dopant's own bands. It's negative where they overlap, and isn't given where the carriers are clearly free or a band is partly filled. "], "members": [{"member": "1.67% of the Ga sites (6.3×10²⁰ cm⁻³)", "note": "It takes the site Ga 4i, beside 6 O.", "r²SCAN": 3.029, "TASK": 4.125, "LAK": 3.309}, {"member": "4.17% of the Ga sites (1.6×10²¹ cm⁻³)", "note": "It takes the site Ga 4i, beside 6 O.", "HSE06": 4.303, "r²SCAN": 3.123, "TASK": 4.22, "LAK": 3.401}, {"member": "8.33% of the Ga sites (3.2×10²¹ cm⁻³)", "note": "It takes the site Ga 4i, beside 6 O.", "HSE06": 4.457, "r²SCAN": 3.28, "TASK": 4.381, "LAK": 3.558}], "agreement": {"margin": 0.01, "all methods": {"on_each_member's_sign": {"agree": 3, "disagree": 0}, "on_each_pair's_order": {"agree": 3, "disagree": 0}}, "TASK against r²SCAN": {"on_each_member's_sign": {"agree": 3, "disagree": 0}, "on_each_pair's_order": {"agree": 3, "disagree": 0}, "mean_difference": 1.1, "mean_absolute_difference_as_percent_of_the_mean_size": 34.9, "mean_absolute_difference_in_changes_between_members_as_percent_of_their_mean_size": 2.0}, "LAK against r²SCAN": {"on_each_member's_sign": {"agree": 3, "disagree": 0}, "on_each_pair's_order": {"agree": 3, "disagree": 0}, "mean_difference": 0.279, "mean_absolute_difference_as_percent_of_the_mean_size": 8.9, "mean_absolute_difference_in_changes_between_members_as_percent_of_their_mean_size": 0.8}, "HSE06 against r²SCAN": {"on_each_member's_sign": {"agree": 2, "disagree": 0}, "on_each_pair's_order": {"agree": 1, "disagree": 0}, "mean_difference": 1.18, "mean_absolute_difference_as_percent_of_the_mean_size": 36.8, "mean_absolute_difference_in_changes_between_members_as_percent_of_their_mean_size": 1.9}}}, {"quantity": "the change in the gap between the host's band edges, at the undoped lattice, in eV", "methods_and_checks": ["Plane-wave PAW calculations in VASP 6.6.1 (our patched build) of ordered supercells with the undoped lattice, on r²SCAN's structures (with rVV10 in a layered host), with no spin–orbit coupling. Our own script unfolds their bands onto the host's. None of these functionals has the carriers' dynamical screening, which narrows a real doped crystal's gap, and only the hybrid has part of their exchange. The gap's narrowing by carriers missed our check: for Si in β-Ga₂O₃ and Zn in GaAs, HSE06 gave only about 12% of that inferred from measurements, and the meta-GGAs about 5%. For 11 isovalent dopants in tetrahedral hosts and In₂O₃, HSE06's change of gap, with the lattice free, always had the measured sign, and a median error of 0.02 eV, or 18% (15 to 34% in the meta-GGAs). It missed our check on the differences between one host's dopants. The array's shape matters. For 147 dopants in two shapes of cell, scaled to one concentration, r²SCAN's change of gap differed by a median of 0.012 eV (28% of it), and for one in ten by over 0.04 eV, or more than its own size. The edges are the host's own, at a point 0.70 Å⁻¹ from Γ and at Γ, and each is the mean of any states that the dopant splits, at one k-point of the cell. Its own states, a split-off one or another valley may lie further into the gap."], "members": [{"member": "1.67% of the Ga sites (6.3×10²⁰ cm⁻³)", "note": "It takes the site Ga 4i, beside 6 O.", "r²SCAN": 0.065, "TASK": 0.065, "LAK": 0.065}, {"member": "4.17% of the Ga sites (1.6×10²¹ cm⁻³)", "note": "It takes the site Ga 4i, beside 6 O.", "HSE06": 0.155, "r²SCAN": 0.159, "TASK": 0.162, "LAK": 0.159}, {"member": "8.33% of the Ga sites (3.2×10²¹ cm⁻³)", "note": "It takes the site Ga 4i, beside 6 O.", "HSE06": 0.306, "r²SCAN": 0.315, "TASK": 0.321, "LAK": 0.312}], "agreement": {"margin": 0.01, "all methods": {"on_each_member's_sign": {"agree": 3, "disagree": 0}, "on_each_pair's_order": {"agree": 3, "disagree": 0}}, "TASK against r²SCAN": {"on_each_member's_sign": {"agree": 3, "disagree": 0}, "on_each_pair's_order": {"agree": 3, "disagree": 0}, "mean_difference": 0.003, "mean_absolute_difference_as_percent_of_the_mean_size": 1.7, "mean_absolute_difference_in_changes_between_members_as_percent_of_their_mean_size": 2.4}, "LAK against r²SCAN": {"on_each_member's_sign": {"agree": 3, "disagree": 0}, "on_each_pair's_order": {"agree": 3, "disagree": 0}, "mean_difference": -0.001, "mean_absolute_difference_as_percent_of_the_mean_size": 0.6, "mean_absolute_difference_in_changes_between_members_as_percent_of_their_mean_size": 1.2}, "HSE06 against r²SCAN": {"on_each_member's_sign": {"agree": 2, "disagree": 0}, "on_each_pair's_order": {"agree": 1, "disagree": 0}, "mean_difference": -0.0065, "mean_absolute_difference_as_percent_of_the_mean_size": 2.7, "mean_absolute_difference_in_changes_between_members_as_percent_of_their_mean_size": 3.2}}}, {"quantity": "the change in the gap once the lattice is free, in eV", "methods_and_checks": ["Plane-wave PAW calculations in VASP 6.6.1 (our patched build) of ordered supercells with the undoped lattice, on r²SCAN's structures (with rVV10 in a layered host), with no spin–orbit coupling. Our own script unfolds their bands onto the host's. None of these functionals has the carriers' dynamical screening, which narrows a real doped crystal's gap, and only the hybrid has part of their exchange. The gap's narrowing by carriers missed our check: for Si in β-Ga₂O₃ and Zn in GaAs, HSE06 gave only about 12% of that inferred from measurements, and the meta-GGAs about 5%. For 11 isovalent dopants in tetrahedral hosts and In₂O₃, HSE06's change of gap, with the lattice free, always had the measured sign, and a median error of 0.02 eV, or 18% (15 to 34% in the meta-GGAs). It missed our check on the differences between one host's dopants. The array's shape matters. For 147 dopants in two shapes of cell, scaled to one concentration, r²SCAN's change of gap differed by a median of 0.012 eV (28% of it), and for one in ten by over 0.04 eV, or more than its own size. The edges are the host's own, at a point 0.70 Å⁻¹ from Γ and at Γ, and each is the mean of any states that the dopant splits, at one k-point of the cell. Its own states, a split-off one or another valley may lie further into the gap. To that is added the undoped host's change of gap, in r²SCAN, under the strain that would free the doped cell."], "members": [{"member": "1.67% of the Ga sites (6.3×10²⁰ cm⁻³)", "note": "It takes the site Ga 4i, beside 6 O.", "r²SCAN": 0.033, "TASK": 0.033, "LAK": 0.033}, {"member": "4.17% of the Ga sites (1.6×10²¹ cm⁻³)", "note": "It takes the site Ga 4i, beside 6 O.", "HSE06": 0.076, "r²SCAN": 0.08, "TASK": 0.083, "LAK": 0.08}, {"member": "8.33% of the Ga sites (3.2×10²¹ cm⁻³)", "note": "It takes the site Ga 4i, beside 6 O.", "HSE06": 0.149, "r²SCAN": 0.158, "TASK": 0.164, "LAK": 0.155}], "agreement": {"margin": 0.01, "all methods": {"on_each_member's_sign": {"agree": 3, "disagree": 0}, "on_each_pair's_order": {"agree": 3, "disagree": 0}}, "TASK against r²SCAN": {"on_each_member's_sign": {"agree": 3, "disagree": 0}, "on_each_pair's_order": {"agree": 3, "disagree": 0}, "mean_difference": 0.003, "mean_absolute_difference_as_percent_of_the_mean_size": 3.3, "mean_absolute_difference_in_changes_between_members_as_percent_of_their_mean_size": 4.8}, "LAK against r²SCAN": {"on_each_member's_sign": {"agree": 3, "disagree": 0}, "on_each_pair's_order": {"agree": 3, "disagree": 0}, "mean_difference": -0.001, "mean_absolute_difference_as_percent_of_the_mean_size": 1.1, "mean_absolute_difference_in_changes_between_members_as_percent_of_their_mean_size": 2.4}, "HSE06 against r²SCAN": {"on_each_member's_sign": {"agree": 2, "disagree": 0}, "on_each_pair's_order": {"agree": 1, "disagree": 0}, "mean_difference": -0.0065, "mean_absolute_difference_as_percent_of_the_mean_size": 5.5, "mean_absolute_difference_in_changes_between_members_as_percent_of_their_mean_size": 6.4}}}, {"quantity": "the lattice's mean linear strain over the dopants' density, in Å³", "methods_and_checks": ["r²SCAN in VASP 6.6.1 (our patched build): the stress of an ordered supercell, relaxed at the undoped lattice, over the host's stiffness. Against measured lattices, for 17 dopants in Si, Ge, diamond, GaAs, GaSb and two oxides, the median error in the strain over the dopants' density was 0.25 Å³, or 9%, with every sign right, which passed our check. In those oxides, Nb's in SrTiO₃ was 1% too large, and Sn's in In₂O₃ 37% too small. It has no layered host."], "members": [{"member": "1.67% of the Ga sites (6.3×10²⁰ cm⁻³)", "note": "It takes the site Ga 4i, beside 6 O.", "r²SCAN": 2.1}, {"member": "4.17% of the Ga sites (1.6×10²¹ cm⁻³)", "note": "It takes the site Ga 4i, beside 6 O.", "r²SCAN": 2.11}, {"member": "8.33% of the Ga sites (3.2×10²¹ cm⁻³)", "note": "It takes the site Ga 4i, beside 6 O.", "r²SCAN": 2.09}]}]}